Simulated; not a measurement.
{"formula": "ZnSe0.745S0.255", "space_group": "F-43m", "property": "random alloy", "of": {"alloy": "ZnSe1-xSx", "x": 0.255}, "method": {"name": "r²SCAN on a special quasirandom cell of 110 atoms, at 0 K and without the entropy of mixing; the gap is HSE06's without spin–orbit coupling, self-consistent on one k-point, plus what a dense mesh adds in the end members, and with degenerate band edges averaged", "program": "The DFT code, and icet 4.0 for the arrangement", "known_error": "In our tests on 14 alloys of tetrahedral semiconductors, the gap (with spin–orbit coupling, where that was calculated) was on average 0.2 eV narrower than the measured one (mostly at low temperature); outside the nitrides the bowing was on average 0.1 eV off, and usually too small; and six alloys' interaction parameters lay on average 0.03 eV from those fitted to phase diagrams, usually above."}, "notes": ["The distances are means over each shared site's 4 nearest atoms.", "The formation energy is relative to hcp Zn, trigonal Se and orthorhombic S₈.", "Our list of phases has no other structure of this formula, so none was compared."], "structure": {"cell": {"a": 5.594}, "sites": [["Zn", "4a", 0, 0, 0], [{"Se": 0.745, "S": 0.255}, "4c", 0.25, 0.25, 0.25]], "relaxed_in": "r²SCAN", "starting_structure": "one between the relaxed ZnSe and ZnS, both begun in the structure of ZnSe, which is a measured one from the Crystallography Open Database"}, "values": {"band_gap_eV": 2.6, "band_gap_with_spin_orbit_eV": 2.5, "gap_type": "direct", "valence_top_at": "Γ", "conduction_bottom_at": "Γ", "bowing_at_this_x_eV": 0.35, "end_members_gaps_in_this_structure_eV": {"ZnSe": 2.42, "ZnS": 3.38}, "mixing_energy_meV_per_atom": 5.9, "interaction_parameter_eV_per_shared_site": 0.062, "formation_energy_eV_per_atom": -0.878, "density_g_per_cm3": 5.02, "volume_Å3_per_atom": 21.88, "volume_above_vegards_law_percent": -0.1, "mean_nearest_neighbour_distances_Å": {"Zn–Se": 2.45, "Zn–S": 2.35}}, "ground_state": {"method": "r²SCAN", "program": "dft", "energy_above_hull_meV_per_atom": 6}, "notes_on_the_results": {"notes": ["The gap with spin–orbit coupling is HSE06's, less the 0.10 eV that the coupling takes from r²SCAN's gap in this cell.", "The structure is the supercell's average, in ZnSe's symmetry, and the atoms lie up to 0.14 Å from its sites. A learned potential took the relaxation's first steps, and DFT finished it."]}, "run_times": {"this_property": ["r²SCAN single point, 6 runs (2 atoms): from 1 s (9×9×9 k-mesh) to 11 s (440 k-points) on 4 vCPUs, summing to 21 s.", "r²SCAN relaxation, 2 runs (2 atoms, 6×6×6 k-mesh): 3 s (3 steps) and 4 s (2 steps) on 4 vCPUs (Intel Xeon).", "r²SCAN relaxation (110 atoms, 2×2×2 k-mesh, 4 steps): 8.6 min on 16 vCPUs (AMD EPYC).", "r²SCAN single point with band energies, 6 runs (2 atoms): from 1 s (6×6×6 k-mesh, bands at 2 k-points) to 5 s (55 k-points, bands at 1 k-point) on 4 vCPUs, summing to 15 s.", "r²SCAN single point with band energies (110 atoms, 1 k-point, bands at 1 k-point): 89 s on 16 vCPUs (AMD EPYC).", "The learned potential PET-MAD, first guess at the structure, which DFT may not use (2 atoms): 10 s on 4 vCPUs (Intel Xeon).", "The learned potential PET-MAD, relaxations of the shaken end members, with the choice of their supercell (110 atoms): 51 s on 4 vCPUs (Intel Xeon).", "HSE06 single point with band energies, 4 runs (2 atoms, bands at 1 k-point): from 4 s to 12 s (both of those: 6×6×6 k-mesh) on 16 vCPUs (AMD EPYC), summing to 30 s.", "icet and the learned potential PET-MAD, search for a special quasirandom structure, and its relaxation to start DFT from (110 atoms): 37 s on 4 vCPUs (Intel Xeon).", "r²SCAN+SOC single point with band energies, 2 runs (2 atoms, 55 k-points, bands at 1 k-point): 5 to 10 s each on 4 vCPUs.", "r²SCAN+SOC single point with band energies (110 atoms, 1 k-point, bands at 1 k-point): 15 min on 32 vCPUs (AMD EPYC).", "HSE06 single point with unfolded bands (110 atoms, 1 k-point, bands at 1 k-point): 12 min on 32 vCPUs (AMD EPYC).", "Together these used 17 vCPU-hours.", "Its runs, timed or not, include those on its pure end members."]}}